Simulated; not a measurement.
{"formula": "AlH3", "space_group": "Cmcm", "property": "infrared spectrum", "method": {"name": "r²SCAN, from the harmonic vibrations at Γ and the Born charges", "program": "dft", "known_error": "In our tests of r²SCAN on 200 measured infrared and Raman lines of 41 crystals, half of the frequencies were within 1.6% and nine in ten within 7%, soft ones worst, but no intensity was compared with a measurement."}, "notes": ["By symmetry, the optical modes are 8Ag + 7B1g + 5B2g + 7B3g, seen in Raman spectra alone; 11B1u + 12B2u + 10B3u, seen in infrared spectra alone; and 9Au, seen in neither.", "Only a few kinds of bond are examined in naming a mode's motion, so it may also stretch others.", "The lines are at their harmonic, transverse frequencies. Stability away from Γ wasn't calculated. Intensities are areas, averaged over directions and for a mole of the formula as it's written. A relative one has the largest as 100, and is null where symmetry forbids the line. Brackets give the direction of the field that is absorbed. Only the main shares of the kinetic energy are given.", "The remaining notes are on the crystal's structure and ground state.", "The gap in r²SCAN is typically 20 to 30% too narrow, by our tests."], "caution": "Some of these results are doubtful; see the notes after them.", "values": {"infrared_active_lines": 33, "strongest_line_cm-1": 1768, "its_intensity_km_per_mol": 1606, "total_intensity_km_per_mol": 8831, "highest_polar_longitudinal_frequency_cm-1": 1994, "lines": [{"frequency_cm-1": 150, "symmetry": "Au", "relative_intensity": null, "raman_active": false, "kinetic_energy": "Al 95%"}, {"frequency_cm-1": 153, "symmetry": "B1u (∥ c)", "relative_intensity": 0, "raman_active": false, "kinetic_energy": "Al 95%"}, {"frequency_cm-1": 170, "symmetry": "B3u (∥ a)", "relative_intensity": 0, "raman_active": false, "kinetic_energy": "Al 96%"}, {"frequency_cm-1": 174, "symmetry": "Au", "relative_intensity": null, "raman_active": false, "kinetic_energy": "Al 97%"}, {"frequency_cm-1": 178, "symmetry": "B1u (∥ c)", "relative_intensity": 0, "raman_active": false, "kinetic_energy": "Al 97%"}, {"frequency_cm-1": 204, "symmetry": "Au", "relative_intensity": null, "raman_active": false, "kinetic_energy": "Al 98%"}, {"frequency_cm-1": 300, "symmetry": "B3u (∥ a)", "relative_intensity": 4, "raman_active": false, "kinetic_energy": "Al 90%"}, {"frequency_cm-1": 301, "symmetry": "B2u (∥ b)", "relative_intensity": 4, "raman_active": false, "kinetic_energy": "Al 90%"}, {"frequency_cm-1": 316, "symmetry": "B1u (∥ c)", "relative_intensity": 3, "raman_active": false, "kinetic_energy": "Al 91%"}, {"frequency_cm-1": 319, "symmetry": "B1g", "relative_intensity": null, "raman_active": true, "kinetic_energy": "H 100%"}, {"frequency_cm-1": 329, "symmetry": "Au", "relative_intensity": null, "raman_active": false, "kinetic_energy": "Al 91%"}, {"frequency_cm-1": 340, "symmetry": "B2u (∥ b)", "relative_intensity": 0, "raman_active": false, "kinetic_energy": "Al 91%"}, {"frequency_cm-1": 352, "symmetry": "B3u (∥ a)", "relative_intensity": 0, "raman_active": false, "kinetic_energy": "Al 91%"}, {"frequency_cm-1": 356, "symmetry": "B2u (∥ b)", "relative_intensity": 2, "raman_active": false, "kinetic_energy": "Al 92%"}, {"frequency_cm-1": 381, "symmetry": "B2u (∥ b)", "relative_intensity": 0, "raman_active": false, "kinetic_energy": "Al 93%"}, {"frequency_cm-1": 402, "symmetry": "B1u (∥ c)", "relative_intensity": 0, "raman_active": false, "kinetic_energy": "Al 94%"}, {"frequency_cm-1": 436, "symmetry": "Ag", "relative_intensity": null, "raman_active": true, "kinetic_energy": "H 100%"}, {"frequency_cm-1": 519, "symmetry": "Ag", "relative_intensity": null, "raman_active": true, "kinetic_energy": "H 100%"}, {"frequency_cm-1": 617, "symmetry": "B1u (∥ c)", "relative_intensity": 61, "raman_active": false, "kinetic_energy": "H 94%"}, {"frequency_cm-1": 622, "symmetry": "B2g", "relative_intensity": null, "raman_active": true, "kinetic_energy": "H 100%"}, {"frequency_cm-1": 639, "symmetry": "B3u (∥ a)", "relative_intensity": 46, "raman_active": false, "kinetic_energy": "H 95%"}, {"frequency_cm-1": 653, "symmetry": "Au", "relative_intensity": null, "raman_active": false, "kinetic_energy": "H 97%"}, {"frequency_cm-1": 669, "symmetry": "B3g", "relative_intensity": null, "raman_active": true, "kinetic_energy": "H 100%"}, {"frequency_cm-1": 678, "symmetry": "B1g", "relative_intensity": null, "raman_active": true, "kinetic_energy": "H 100%"}, {"frequency_cm-1": 690, "symmetry": "B1u (∥ c)", "relative_intensity": 5, "raman_active": false, "kinetic_energy": "H 94%"}, {"frequency_cm-1": 713, "symmetry": "B2u (∥ b)", "relative_intensity": 34, "raman_active": false, "kinetic_energy": "H 95%"}, {"frequency_cm-1": 731, "symmetry": "B3u (∥ a)", "relative_intensity": 10, "raman_active": false, "kinetic_energy": "H 96%"}, {"frequency_cm-1": 756, "symmetry": "B2u (∥ b)", "relative_intensity": 21, "raman_active": false, "kinetic_energy": "H 93%"}, {"frequency_cm-1": 766, "symmetry": "B3g", "relative_intensity": null, "raman_active": true, "kinetic_energy": "H 100%"}, {"frequency_cm-1": 771, "symmetry": "Ag", "relative_intensity": null, "raman_active": true, "kinetic_energy": "H 100%"}, {"frequency_cm-1": 773, "symmetry": "B1g", "relative_intensity": null, "raman_active": true, "kinetic_energy": "H 100%"}, {"frequency_cm-1": 776, "symmetry": "B3u (∥ a)", "relative_intensity": 0, "raman_active": false, "kinetic_energy": "H 97%"}, {"frequency_cm-1": 824, "symmetry": "B2u (∥ b)", "relative_intensity": 0, "raman_active": false, "kinetic_energy": "H 95%"}, {"frequency_cm-1": 825, "symmetry": "Ag", "relative_intensity": null, "raman_active": true, "kinetic_energy": "H 100%"}, {"frequency_cm-1": 833, "symmetry": "B3g", "relative_intensity": null, "raman_active": true, "kinetic_energy": "H 100%"}, {"frequency_cm-1": 880, "symmetry": "B1g", "relative_intensity": null, "raman_active": true, "kinetic_energy": "H 100%"}, {"frequency_cm-1": 906, "symmetry": "B3u (∥ a)", "relative_intensity": 3, "raman_active": false, "kinetic_energy": "H 92%"}, {"frequency_cm-1": 907, "symmetry": "B2g", "relative_intensity": null, "raman_active": true, "kinetic_energy": "H 100%"}, {"frequency_cm-1": 910, "symmetry": "B2u (∥ b)", "relative_intensity": 13, "raman_active": false, "kinetic_energy": "H 92%"}, {"frequency_cm-1": 910, "symmetry": "B1u (∥ c)", "relative_intensity": 17, "raman_active": false, "kinetic_energy": "H 87%"}, {"frequency_cm-1": 955, "symmetry": "Au", "relative_intensity": null, "raman_active": false, "kinetic_energy": "H 89%"}, {"frequency_cm-1": 977, "symmetry": "B2u (∥ b)", "relative_intensity": 0, "raman_active": false, "kinetic_energy": "H 92%"}, {"frequency_cm-1": 987, "symmetry": "B1u (∥ c)", "relative_intensity": 4, "raman_active": false, "kinetic_energy": "H 98%"}, {"frequency_cm-1": 994, "symmetry": "Ag", "relative_intensity": null, "raman_active": true, "kinetic_energy": "H 100%"}, {"frequency_cm-1": 1002, "symmetry": "B3u (∥ a)", "relative_intensity": 18, "raman_active": false, "kinetic_energy": "H 90%"}, {"frequency_cm-1": 1018, "symmetry": "Ag", "relative_intensity": null, "raman_active": true, "kinetic_energy": "H 100%"}, {"frequency_cm-1": 1021, "symmetry": "B2u (∥ b)", "relative_intensity": 3, "raman_active": false, "kinetic_energy": "H 94%"}, {"frequency_cm-1": 1021, "symmetry": "B1g", "relative_intensity": null, "raman_active": true, "kinetic_energy": "H 100%"}, {"frequency_cm-1": 1062, "symmetry": "B2u (∥ b)", "relative_intensity": 5, "raman_active": false, "kinetic_energy": "H 95%"}, {"frequency_cm-1": 1071, "symmetry": "B3g", "relative_intensity": null, "raman_active": true, "kinetic_energy": "H 100%"}, {"frequency_cm-1": 1097, "symmetry": "Ag", "relative_intensity": null, "raman_active": true, "kinetic_energy": "H 100%"}, {"frequency_cm-1": 1543, "symmetry": "B1g", "relative_intensity": null, "raman_active": true, "kinetic_energy": "H 100%", "motion": "stretches Al–H"}, {"frequency_cm-1": 1575, "symmetry": "B2g", "relative_intensity": null, "raman_active": true, "kinetic_energy": "H 100%", "motion": "stretches Al–H"}, {"frequency_cm-1": 1600, "symmetry": "B3g", "relative_intensity": null, "raman_active": true, "kinetic_energy": "H 100%", "motion": "stretches Al–H"}, {"frequency_cm-1": 1601, "symmetry": "B2g", "relative_intensity": null, "raman_active": true, "kinetic_energy": "H 100%", "motion": "stretches Al–H"}, {"frequency_cm-1": 1760, "symmetry": "B1u (∥ c)", "relative_intensity": 2, "raman_active": false, "kinetic_energy": "H 98%", "motion": "stretches Al–H"}, {"frequency_cm-1": 1760, "symmetry": "Au", "relative_intensity": null, "raman_active": false, "kinetic_energy": "H 98%", "motion": "stretches Al–H"}, {"frequency_cm-1": 1763, "symmetry": "B2u (∥ b)", "relative_intensity": 95, "raman_active": false, "kinetic_energy": "H 98%", "motion": "stretches Al–H"}, {"frequency_cm-1": 1768, "symmetry": "B3u (∥ a)", "relative_intensity": 100, "raman_active": false, "kinetic_energy": "H 98%", "motion": "stretches Al–H"}, {"frequency_cm-1": 1811, "symmetry": "Au", "relative_intensity": null, "raman_active": false, "kinetic_energy": "H 98%", "motion": "stretches Al–H"}, {"frequency_cm-1": 1817, "symmetry": "B1u (∥ c)", "relative_intensity": 47, "raman_active": false, "kinetic_energy": "H 98%", "motion": "stretches Al–H"}, {"frequency_cm-1": 1827, "symmetry": "B1u (∥ c)", "relative_intensity": 48, "raman_active": false, "kinetic_energy": "H 98%", "motion": "stretches Al–H"}, {"frequency_cm-1": 1866, "symmetry": "B3u (∥ a)", "relative_intensity": 1, "raman_active": false, "kinetic_energy": "H 98%", "motion": "stretches Al–H"}, {"frequency_cm-1": 1868, "symmetry": "Au", "relative_intensity": null, "raman_active": false, "kinetic_energy": "H 98%", "motion": "stretches Al–H"}, {"frequency_cm-1": 1957, "symmetry": "B3g", "relative_intensity": null, "raman_active": true, "kinetic_energy": "H 100%", "motion": "stretches Al–H"}, {"frequency_cm-1": 1977, "symmetry": "Ag", "relative_intensity": null, "raman_active": true, "kinetic_energy": "H 100%", "motion": "stretches Al–H"}, {"frequency_cm-1": 1993, "symmetry": "B1g", "relative_intensity": null, "raman_active": true, "kinetic_energy": "H 100%", "motion": "stretches Al–H"}, {"frequency_cm-1": 2053, "symmetry": "B3g", "relative_intensity": null, "raman_active": true, "kinetic_energy": "H 100%", "motion": "stretches Al–H"}, {"frequency_cm-1": 2061, "symmetry": "B2g", "relative_intensity": null, "raman_active": true, "kinetic_energy": "H 100%", "motion": "stretches Al–H"}]}, "structure": {"cell": {"a": 6.475, "b": 11.053, "c": 6.55}, "sites": [["Al", "4a", 0, 0, 0], ["Al", "8d", 0.25, 0.25, 0], ["H", "4c", 0, 0.0436, 0.25], ["H", "8f", 0, 0.2858, 0.0554], ["H", "8g", 0.2064, 0.7143, 0.25], ["H", "16h", 0.1907, 0.1024, 0.5499]], "relaxed_in": "r²SCAN", "starting_structure": "a calculated one from the Materials Project"}, "ground_state": {"method": "r²SCAN", "program": "dft", "energy_above_hull_meV_per_atom": 0, "magnetic_order": "none"}, "notes_on_the_results": {"notes": ["The second strongest line, at 1763 cm⁻¹, is 95% as strong as the strongest, so a small error could make them change places.", "The Born charges, as means over directions and each element's atoms, are 2.62 for Al and −0.87 for H. A line's dipole needn't follow from the mean Born charges, since their principal values run from 2.08 to 3.09 for Al and from −1.46 to −0.50 for H."]}, "run_times": {"this_property": ["r²SCAN DFPT Γ-point phonons, permittivity and Born charges with their ground state (24 atoms, 36 k-points, further k-points of its own for the field's response): 36 s on 16 vCPUs (Intel Xeon)."]}}